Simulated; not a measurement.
{"formula": "NbC", "space_group": "Fm-3m", "property": "sound speeds, the Debye temperature, and rough estimates of the thermal conductivity", "method": {"name": "Christoffel's equation for sound, starting from the crystal as relaxed in optB88-vdW", "program": "VASP 6.6.1", "run_in": "optB88-vdW", "by_quantity": ["Debye temperature, longitudinal speed of sound, transverse speed of sound: optB88-vdW, from the elastic constants"], "in_general": "The elastic constants, from strained cells in the ground state's own method, give the speeds and the Debye temperature. Cahill's model gives the conductivity of a glass, and Slack's formula a rough one for the crystal, with no scattering calculated and the anharmonicity guessed from Poisson's ratio. In our test on 51 measured crystals, with r²SCAN's elastic constants, Slack's was typically off by a factor of 2.6, either way. The ground state's own program gives the stresses. Our own scripts fit the elastic constants to them, and apply the published formulas."}, "values": {"longitudinal_sound_speed_of_a_polycrystal_in_km/s": 8.62, "shear_sound_speed_of_a_polycrystal_in_km/s": 5.14, "Debye_mean_of_the_sound_speeds_in_km/s": 5.66, "highest_sound_speed_in_any_direction_in_km/s": 9.26, "lowest_sound_speed_in_any_direction_in_km/s": 4.68, "acoustic_impedance_of_a_polycrystal_in_MRayl": 66.3, "Debye_temperature_from_the_elastic_constants_in_K": 750, "least_lattice_thermal_conductivity_at_300_K_by_Cahill's_model_in_W/(m_K)": 1.5, "lattice_thermal_conductivity_at_300_K_by_Slack's_formula_in_W/(m_K)": null}, "structure": {"cell": {"a": 4.492}, "sites": [["Nb", "4a", 0, 0, 0], ["C", "4b", 0.5, 0.5, 0.5]], "relaxed_in": "optB88-vdW", "starting_structure": "a measured one from the Crystallography Open Database"}, "notes_on_the_results": {"notes": ["Sound, from the elastic constants by VASP's optB88-vdW: in a polycrystal 8.62 km/s lengthwise and 5.14 in shear, from a bulk modulus of 300 GPa, a shear modulus of 203 GPa and a density of 7.69 g/cm³. Its acoustic impedance is 66.3 MRayl.", "The three waves' speeds in km/s are 9.26, 4.68 and 4.68 along a. Over all directions they range from 4.68 to 9.26.", "Debye temperature: 750 K, from a mean speed of 5.66 km/s, which is over the single crystal's directions and weights the slowest waves most.", "Cahill's model gives 1.50 W/(m K) at 300 K for the conductivity that its lattice would have as a glass, which is roughly the least that it could have.", "In optB88-vdW it is a metal, whose electrons carry and scatter heat, so Slack's estimate is left out."]}, "run_times": {"this_calculation": ["The learned potential PET-OMat, finite-difference Hessian to precondition DFT's relaxation, 2 runs (2 atoms): 1 s each on 4 vCPUs (AMD EPYC).", "VASP, optB88-vdW relaxation in a fixed cell for the elastic constants, 2 runs (2 atoms, 26×26×26 k-mesh, 1 step): 99 s to 1.8 min each on 16 vCPUs.", "Together these used 55 vCPU-minutes."]}}